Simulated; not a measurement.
{"fragment": "CCHCHCHCC", "formula": "C6H3", "face": "Pt(111)", "about": "Part of a network of reactions for the thermal atomic layer deposition of Pt on itself. The slab was cut from the crystal at rev-vdW-DF2's lattice (a = 3.954 Å), and is 6.8 Å thick, with its lowest 50% of atoms held. In rev-vdW-DF2's tests of this slab with Cl, CO and an adatom, a finer k-mesh than the energies' moved an energy of adsorption by up to 0.02 eV (1.5%), a wider cell (where the site was the same) by 0.03 eV (1.7%), and more held layers by 0.04 eV (2.7%), where the percentages are of those energies' mean size.", "method": "Plane-wave PAW DFT. rev-vdW-DF2 made the structures and vibrations, from starts that learned potentials proposed, and r²SCAN+rVV10, optB88-vdW and RPBE are single points on those structures. optB88-vdW is close kin to rev-vdW-DF2, so their agreement shows little, and RPBE has no dispersion, so it binds large fragments too weakly. A star marks what is adsorbed. Each fragment is alone in its cell on a clean face, where a film that grows is crowded and rough. Energies are electronic, with no zero-point energy unless they say so. The slab is Pt76, with its lowest 38 atoms held, in a cell of 1.29 nm² by 25 Å, with a dipole correction. Its k-mesh is 2×2 shifted for structures and 3×3 shifted for energies, which are extrapolated from a Gaussian smearing of 0.2 eV. Each energy had a search for lower electronic states. rev-vdW-DF2's also tested for a magnet, and the other methods have spin only where it found one. Free molecules and solids were relaxed in rev-vdW-DF2 too, in cells and meshes of their own, and each method has one cutoff for them and the slab. Atoms count as bonded within 1.22 times the sum of their covalent radii plus 0.1 Å, and hollows of different stacking aren't told apart. Wavenumbers are with the slab held still, so by the reduced mass the stretch of a bond to one of its atoms is too low, by up to about half where that atom is much the lighter.", "search": "The learned potential PET-MAD relaxed 112 starts, which were made by docking it at random sites. It then tried 96 changes to the lowest. Another learned potential relaxed 144 more starts. DFT relaxed 3 of the proposed structures.", "known_errors": ["Against 9 binding energies of H, O and small molecules on Ru, Rh and Ir, derived from measurements, the mean absolute error was 0.33 eV (29% of the mean size) in rev-vdW-DF2, 0.49 (43%) in r²SCAN+rVV10, 0.33 (29%) in optB88-vdW and 0.29 (25%) in RPBE. In rev-vdW-DF2, all of them were too strong. RPBE's error is mostly that of NH₃ and two alkanes, which it binds too weakly or not at all. In rev-vdW-DF2, 7 differences between them of over 0.2 eV (0.61 on average) were 25% off, and 100% had the right sign. So rev-vdW-DF2 missed our pass mark (0.2 eV and 25%, with differences under 50% off and 85% right in sign). Trends between faces are barely tested. No measured case had a halogen, a precursor or a large ligand, or was on Mo or a compound.", "A random 75 early fragments were searched again, about three times as hard and from another seed. In rev-vdW-DF2 that found a state over 0.1 eV lower (3% of a mean formation energy) in 6 of them, by at most 0.8 eV. The larger ones among them had had about 50 to 65 starts on PET-MAD, where later ones have 112."], "first_starts_that_became_something_else_on_PET-MAD": {"cyclo[CCCCHCHCH]*": 4, "CHCCHCHCC*": 3, "cyclo[C(C)CCHCHCH]*": 3}, "formation_energy_eV": {"reaction": "6 CH4(g) → CCHCHCHCC* + 10.5 H2(g)", "rev-vdW-DF2": 6.86, "r²SCAN+rVV10": 7.42, "optB88-vdW": 6.96, "RPBE": 8.7, "range": "1.84 eV, 25% of their mean size (0.56 eV without RPBE)", "signs": "agree"}, "in_rev-vdW-DF2": {"bonded": "C to 3 Pt (×2); C to 1 Pt", "bonds_to_the_slab_Å": {"C1–Pt(s)": [1.98, 1.98, 2.23], "C2–Pt(s)": [2.08], "C9–Pt(s)": [2.0, 2.01, 2.03]}, "own_bonds_Å": {"C1–C2": 1.36, "C2–C3": 1.35, "C3–H4": 1.09, "C3–C5": 1.42, "C5–H6": 1.09, "C5–C7": 1.38, "C7–H8": 1.09, "C7–C9": 1.42}, "bader_charge_e": -0.27, "bader_charges_e": {"C1": -0.18, "C2": -0.17, "C3": 0.07, "H4": 0.07, "C5": 0.03, "H6": 0.04, "C7": 0.01, "H8": 0.07, "C9": -0.21}, "work_function_eV": {"clean": 5.95, "with_it": 5.05}, "d_band_centre_of_the_bonded_atoms_when_clean_eV": -2.18, "largest_move_of_a_slab_atom_Å": 0.31, "wavenumbers_cm-1": "78 188 197 311 358 365 398 444 480 547 565 597 706 822 825 940 947 1066 1162 1185 1338 1417 1450 1660 3060 3064 3092", "poses_and_their_eV_above_it_on_the_structures_mesh": [["C to 3 Pt (×2); C to 1 Pt", 0.0], ["C to 3 Pt (×2); C to 1 Pt", 0.07], ["C to 3 Pt (×2); C to 2 Pt; C to 1 Pt", 0.41]], "structure_Å": "C1 0.00 0.00 1.20; C2 -0.41 -0.95 2.08; C3 -0.60 -1.40 3.34; H4 -0.31 -0.75 4.17; C5 -1.15 -2.67 3.64; H6 -1.26 -2.93 4.69; C7 -1.56 -3.61 2.71; H8 -1.97 -4.55 3.06; C9 -1.49 -3.46 1.30; Pt(s) -0.80 -1.86 0.25; Pt(s) -1.10 1.20 0.09; Pt(s) 1.63 0.02 0.08; Pt(s) -3.11 -3.45 0.11; Pt(s) -0.39 -4.63 0.11"}, "run_times": ["a search for a fragment's poses with the learned potential PET-MAD (85 atoms): 698 s on 16 vCPUs (Intel Xeon).", "relaxations with a learned potential, and not DFT (85 atoms): 20 s on one shared H100.", "rev-vdW-DF2 relaxation of a slab, 4 runs (76 to 85 atoms): 85 to 506 s each on 16 vCPUs (AMD EPYC, Intel Xeon).", "rev-vdW-DF2 single point on a slab, with a search for lower electronic states, 3 runs (76 to 85 atoms): 26 to 2,215 s each on 16 vCPUs (AMD EPYC, Intel Xeon).", "r²SCAN+rVV10 single point on a slab, with a search for lower electronic states, 2 runs (76 to 85 atoms): 201 to 453 s each on 16 vCPUs (AMD EPYC, Intel Xeon).", "optB88-vdW single point on a slab, with a search for lower electronic states, 2 runs (76 to 85 atoms): 106 to 116 s each on 16 vCPUs (AMD EPYC).", "RPBE single point on a slab, with a search for lower electronic states, 2 runs (76 to 85 atoms): 80 to 88 s each on 16 vCPUs (AMD EPYC, Intel Xeon).", "rev-vdW-DF2 force constants of an adsorbate by finite differences in the DFT code, 2 runs (85 atoms): 748 to 1,416 s each on 16 vCPUs (Intel Xeon)."]}